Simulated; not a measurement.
{"formula": "BaCaZn17", "space_group": "R3m", "property": "orbital make-up of the electronic states", "method": {"name": "r²SCAN, with Löwdin's projections of the states", "program": "our DFT code", "known_error": "In our tests on 61 crystals, our DFT code and VASP agreed within 0.05 eV on a centre and 1 point on a share nine times in ten, but another choice of orbitals often changes a share by 10 to 60% of itself, and typically moves a centre by 0.1 eV, or by 0.3 for an early metal's d and 0.7 for a metal's p."}, "notes": ["Our DFT code projects the states on free atoms' orbitals, made orthogonal by Löwdin's method, and our own script averages over energy, so counts and shares are approximate.", "A shell's centre is the mean energy of the middle 80% of its filled states, over all its element's atoms, and its marks are the means around their 10% and 90% points. Its count includes its share of the bonds, so a formally empty shell has one too.", "In our tests against measurement (in arXiv:1505.05245 and arXiv:2007.11150), r²SCAN put the d states of Zn and Cd 1.6 to 3.2 eV too high.", "Energies are from the Fermi level, and states are counted down to −17 eV. A shell may have gaps between its marks, so its centre is a mean and needn't be a level. Weight in a distant band can pull a mark far out, and the centre too.", "Densities of states are of both spins, and are converged to about 5%, except beside narrow peaks and in dips. Those at the Fermi level are averaged over about 0.1 eV, so beside a steep edge they take in its tail.", "The empty d shells of Ba and Ca are projected on for the shares, and not for the counts.", "The d shells of Ba and Ca are wide enough to take in part of the neighbours' states, so their weight at the Fermi level can be too high.", "These states are calculated without spin–orbit coupling, which would split Ba 5p."], "caution": "Some of these results are doubtful; see the notes after them.", "structure": {"cell": {"a": 9.088, "c": 13.269}, "sites": [["Ba", "3a", 0, 0, 0.001], ["Ca", "3a", 0, 0, 0.322], ["Zn", "3a", 0, 0, 0.5591], ["Zn", "3a", 0, 0, 0.7551], ["Zn", "9b", 0.1682, 0.8318, 0.15], ["Zn", "9b", 0.1666, 0.8334, 0.4927], ["Zn", "9b", 0.1686, 0.8314, 0.8379], ["Zn", "18c", 0.0465, 0.3773, 0.3263]], "relaxed_in": "r²SCAN", "starting_structure": "a calculated one from the Alexandria database"}, "values": {"filled_shells": {"Ba 5p": {"electrons_per_atom": 6.0, "centre_eV": -13.05, "lower_mark_eV": -13.1, "upper_mark_eV": -11.8}, "Zn 3d": {"electrons_per_atom": 10.0, "centre_eV": -7.61, "lower_mark_eV": -8.3, "upper_mark_eV": -7.1}}, "states_at_the_fermi_level_per_eV_per_atom": 0.33, "mean_states_per_eV_per_atom_in_ranges_from_the_fermi_level": {"−1.5 to 0 eV": 0.35, "−0.3 to 0 eV": 0.35, "0 to 0.3 eV": 0.26, "0 to 1.5 eV": 0.23}, "shares_at_the_fermi_level_percent": {"Ba 5d": 14, "Ca 3d": 10, "Zn 3d": 2, "the rest": 74}, "states_at_the_fermi_level_per_eV_per_atom_of_its_element": {"Ba 5d": 0.89, "Ca 3d": 0.64, "Zn 3d": 0.007}}, "ground_state": {"method": "r²SCAN", "program": "our DFT code", "energy_above_hull_meV_per_atom": 63, "magnetic_order": "none"}, "notes_on_the_results": {"notes": ["Within 1.5 eV of the Fermi level the density of states, per eV and atom and averaged over about 0.1 eV, is highest (0.40) at −0.45 eV. Within 1.5 eV of the Fermi level it is lowest (0.19) at +0.70 eV.", "The rest of the states lies in shells that aren't named, such as most elements' outer s, or in no orbital, as between the atoms. At the Fermi level it is so large that the named shells are a poor description. Most metals' empty p shells aren't projected on, so their neighbours' counts and shares take in part of that weight."]}, "run_times": {"this_property": ["Our DFT code, r²SCAN single point with density of states, 2 runs (19 atoms, 6×6×6 k-mesh, 10×10×10 k-mesh for the density of states): 77 to 93 s each on 16 vCPUs (AMD EPYC).", "Of these, the runs added for the analysis of the shells (methods run: r²SCAN) used 21 vCPU-minutes.", "Of these, the runs added for the analysis of the Fermi level (methods run: r²SCAN) used 25 vCPU-minutes.", "A calculation may also rest on runs that weren't added for it."]}}